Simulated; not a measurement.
{"formula": "PtS2", "space_group": "P-3m1", "property": "point defect", "of": {"defect": "Eu on Pt's site"}, "method": {"name": "r²SCAN+rVV10 supercell at one k-point, searched from several starting structures in PBEsol, corrected for its size, and set against HSE06's band edges", "program": "VASP 6.6.1, with our DFT code for the band edges and the permittivity, and pydefect 0.10.1 for the correction", "known_error": "Levels of a 4f shell weren't checked against measurement, but in r²SCAN Eu's lay 1.1 and 2.9 eV nearer the valence band, in two crystals, than an empirical model of spectra puts them; formation energies were 0.5 eV off for Schottky and Frenkel pairs, nearly all in halides, and a like calculation of neutral oxygen vacancies was 0.8 eV off."}, "notes": ["Charges from +1 to −3 were calculated, in a supercell of 54 atoms whose images lie 10.7 Å apart. There, at one mean-value k-point, away from Γ, VASP relaxed eleven defect structures with PBEsol, and then, with r²SCAN+rVV10, the best at each charge that the defect held. A relaxation stops, often at its first step in the second functional, once it is predicted to gain under 4 meV more in the first or 8 meV in the second, and that gain is counted. One that runs out of steps may have up to 50 meV left. The size correction (after Kumagai and Oba) uses a static permittivity of 9.9 to 19.4 by axis.", "Where Eu has a partly filled d or f shell, its levels are less sure, since r²SCAN misplaces such a shell. Spin–orbit coupling is left out, though it is strong in the f shell of Eu.", "Each charge's spin was set by Hund's rule. Only the nearest neighbours are listed, so longer bonds may be left out."], "caution": "Some of these results are doubtful; see the notes after them.", "values": {"host_band_gap_eV": 1.22, "stable_charges": [-1, -2], "further_charges_may_be_stable": true, "transition_levels": [{"charges": "-1/-2", "above_valence_band_eV": null, "below_conduction_band_eV": null}], "formation_energy_with_fermi_level_at_valence_band_top_eV": {"-1": null, "-2": 3.89}, "formation_energy_with_fermi_level_in_mid_gap_eV": 2.67, "growth_for_these_energies": {"favours_the_defect": "most", "chemical_potentials_from_elements_at_0_K_eV": {"Eu": -5.24, "Pt": -1.33}, "in_equilibrium_with": ["elemental S", "solid Eu₃S₄ from the Materials Project"]}, "unpaired_electrons": {"-2": 7}}, "structure": {"cell": {"a": 3.552, "c": 5.127}, "sites": [["Pt", "1a", 0, 0, 0], ["S", "2d", "1/3", "2/3", 0.2391]], "relaxed_in": "r²SCAN+rVV10", "starting_structure": "a measured one from the Crystallography Open Database"}, "ground_state": {"method": "r²SCAN+rVV10", "program": "our DFT code", "energy_above_hull_meV_per_atom": 0, "magnetic_order": "none"}, "notes_on_the_results": {"notes": ["Aligned by the mean electrostatic potential, HSE06's valence-band top lies 0.21 eV below r²SCAN+rVV10's, and its conduction-band bottom 0.23 eV above r²SCAN+rVV10's, whose gap is 0.77 eV with the supercell's settings. These values leave out spin–orbit coupling, which widens the ground state's gap by 0.05 eV. Unless it is said below, a deep level stays put while those edges move, so its depth changes by that edge's shift.", "The level (−1/−2) isn't given: a further hole may well be held like the one before it, but this method can't show how deeply. It isn't known whether the defect can turn positive.", "At a charge of −2, with seven unpaired electrons and 92% of the atoms' spin on one Eu, it has 6 S at 2.70 Å, where Pt had 6 S at 2.39 Å.", "Whether a charge more positive than −1 is stable isn't known, since that turns on an energy that this method can't give.", "These numbers aren't settled, and are only for information. With the Fermi level at the valence-band top, the formation energy came out at 3.57 eV or less at a charge of 0 and 3.64 eV or less at −1. A bound isn't a run's energy, but that of the next charge with a weakly bound carrier added.", "The remaining notes are on the crystal's structure and ground state.", "At its size, the gap in r²SCAN+rVV10 is typically 20 to 40% too narrow, by our tests, and can be under half the real one."]}, "run_times": {"this_property": ["Our DFT code, r²SCAN single point, 2 runs (3 atoms): 2 s (240 k-points) and 7 s (864 k-points) on 4 vCPUs (Intel Xeon).", "Our DFT code, r²SCAN single point with band energies, 4 runs (3 atoms): from 2 s (384 k-points, bands at 4 k-points) to 11 s (450 k-points, bands at 232 k-points) on 4 vCPUs, summing to 23 s.", "Our DFT code, HSE06 single point with band energies (3 atoms, 288 k-points, bands at 3 k-points): 16 s on 16 vCPUs (AMD EPYC).", "Our DFT code, HSE06 single point (3 atoms, 288 k-points): 7 s on 16 vCPUs (AMD EPYC).", "Our DFT code, r²SCAN DFPT Γ-point phonons, permittivity and Born charges with their ground state (3 atoms, 450 k-points, 576-point k-mesh for the field's response in a reduced basis): 79 s on 4 vCPUs (AMD EPYC).", "pydefect, finite-size charge corrections, 13 runs: 2 to 3 s each on 4 vCPUs, summing to 33 s.", "Its runs, timed or not, include those on the perfect crystal, and any on an element, but not those behind its hull of competing phases."]}}